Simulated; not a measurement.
{"title": "SiH₂Cl₂(g) → SiH₂Cl* + Cl*, at an adatom and the nearest rest atom (bare Al and bare N) on AlN(000-1)-2×2 with Al adatoms", "sort": "dissociative adsorption", "process": "epitaxy on AlN from the vapour, or its doping, pretreatment or contamination", "equation": "SiH₂Cl₂(g) → SiH₂Cl* + Cl*", "surface": "AlN(000-1)-2×2 with Al adatoms: the face that ends in N, with one adatom over a hollow and one rest atom in each 2×2 unit. It is clean. The site is an adatom and the nearest rest atom (Al and N), which are bare. In the equation, * marks a group on the surface.", "molecules": ["dichlorosilane"], "series": [{"series": "dissociative adsorption, as the reaction changes (crystal: AlN; face: (000-1)-2×2 with metal adatoms; cover of the other sites: none; at an adatom and the nearest rest atom (bare Al and bare N))", "what_changes": "the reaction", "here": "SiH₂Cl₂(g) → SiH₂Cl* + Cl*"}, {"series": "dissociative adsorption, as the crystal changes (reaction: SiH₂Cl₂(g) → SiH₂Cl* + Cl*; face: (000-1)-2×2 with metal adatoms; cover of the other sites: none; site: an adatom and the nearest rest atom)", "what_changes": "the crystal", "here": "AlN, at an adatom and the nearest rest atom (bare Al and bare N)"}, {"series": "dissociative adsorption, as the face changes (reaction: SiH₂Cl₂(g) → SiH₂Cl* + Cl*; crystal: AlN; cover of the other sites: none)", "what_changes": "the face", "here": "(000-1)-2×2 with metal adatoms, at an adatom and the nearest rest atom (bare Al and bare N)"}], "method": {"slab": "The slab has 8 atomic layers, and was built at the bulk's r²SCAN+rVV10 lattice constants. Its lowest two layers are held, as is the underside's ending of H on three dangling bonds in four and NH₃ on the fourth. The top's reconstruction and cover were chosen, and weren't tested against others. For this record DFT relaxed all but the 45 held atoms of the slab's 120 (Al₅₁N₅₁H₁₈), in a periodic cell of 10.75 by 10.75 Å at 120° (1.00 nm²) that is 30 Å high.", "dft": "Plane-wave PAW DFT in our DFT code, with a cutoff of 510 eV (around which the plane waves fade out), a 2×2 mesh of k-points shifted from Γ by 0.5 and 0.5 of a step, Gaussian smearing of 0.02 eV and a dipole correction. Each gas is one molecule in a box, at the same cutoff. Structures were converged on r²SCAN+rVV10's own forces, to 0.03 eV/Å unless a doubt says otherwise, by our optimiser, in which a learned potential only chooses the next point. Each energy is then a single point with a search for lower electronic states, magnetic ones included. The values in HSE06-D3(BJ), rev-vdW-DF2, RPBE and ωB97M-V are such single points on r²SCAN+rVV10's structures, and not those methods' own minima or saddles. RPBE has no dispersion term, so can put a state that dispersion binds, as it does a large adsorbed molecule, far too high.", "search": "Paths were searched with the potential PET-MAD (PET-MAD-S 1.6, learned from r²SCAN without spin), with D3(BJ) added. From 2 choices of reacting atoms it relaxed 80 poses with the bonds half made, tried to climb from 16 of them to saddles, and drove the bonds from 10 other starts, and found 14 paths, repeats included. The choices were of these sorts: SiH₂Cl goes to the Al adatom and Cl to the N rest atom; SiH₂Cl goes to the N rest atom and Cl to the Al adatom. One of the lowest paths was then tried in DFT. A lower path, or another reaction altogether, may exist. Any barrier between the gas and the path's start wasn't searched for in DFT.", "zero_point_terms": "They are harmonic, from the vibrations of 13 atoms at and around the reacting bonds, with all the others held. Each is for r²SCAN+rVV10's own states, and needn't suit a method whose value is between others."}, "known_errors": ["This sort of step missed our check against measurements. Against 3 measured activation energies of hydrides' and HCl's sticking on Si(001) and Ge(001), with zero-point terms added and the lowest of our mechanisms for each, r²SCAN+rVV10 was off by 0.33 eV on average (98% of their mean size), and too low in each. On the same structures the error was 0.26 eV (77%) in HSE06-D3(BJ), 0.21 eV (62%) in rev-vdW-DF2, 0.19 eV (57%) in RPBE. An apparent activation energy of sticking is only a rough measure of the saddle's energy from the gas.", "In 94 random steps of this kind, a second search with two to four times the tries found a path more than 0.1 eV lower, or one with no barrier, in 6, where barriers averaged 1.0 eV. Six slower ones hadn't ended, and neither search can find a mechanism that wasn't among its routes.", "On our structures, mostly of non-metals, VASP's single points repeated 133 of r²SCAN+rVV10's barriers to 0.008 eV on average (1% of their mean size), and 159 reaction energies to 0.012 eV (1%). A finer k-mesh moved such values by under 0.01 eV on average (under 1%), and by 0.17 eV at most.", "Energies are electronic ones, extrapolated to no smearing, with no zero-point, thermal or entropy terms and no spin–orbit coupling. They hold for this slab and coverage, and the slab's size wasn't varied for this case."], "reacting_bonds": {"site_and_mechanism": "SiH₂Cl goes to the N rest atom and Cl to the Al adatom", "bonds_to_form": ["Si121–N4", "Cl122–Al119"], "bonds_to_break": ["Si121–Cl122"]}, "outcome": "No barrier was found along this path. DFT followed it downhill to the reacted state. It starts 0.29 eV below the reactants apart, with the gas's nearest atom 3.6 Å from one of the surface's. The gas can also stay whole, as the adsorbed complex, and the barrier from that is unknown.", "values": [{"quantity": "barrier from the path's start to its end", "definition": "No saddle was found, in r²SCAN+rVV10. The other methods didn't test that.", "eV": {"r²SCAN+rVV10": 0.0}}, {"quantity": "adsorption energy", "definition": "The energy of the adsorbed complex less that of the reactants apart. It's negative where the gas binds, before it reacts. Only places near the reacting sites were searched.", "eV": {"r²SCAN+rVV10": -1.17, "HSE06-D3(BJ)": -1.45, "rev-vdW-DF2": -1.06, "RPBE": -0.39, "ωB97M-V": -1.26}, "agreement": "The slab's 4 methods with dispersion agree on the sign, and span 0.39 eV, or 33% of r²SCAN+rVV10's value. RPBE, without dispersion, has the same sign as r²SCAN+rVV10.", "zero_point_term_to_add_eV": {"r²SCAN+rVV10": 0.02}}, {"quantity": "reaction energy", "definition": "The energy of the path's end less that of the reactants apart. It's negative where the step releases energy. The product is the minimum in which this path ends, and may not be the lowest.", "eV": {"r²SCAN+rVV10": -4.37, "HSE06-D3(BJ)": -4.77, "rev-vdW-DF2": -4.04, "RPBE": -3.28, "ωB97M-V": -4.62}, "agreement": "The slab's 4 methods with dispersion agree on the sign, and span 0.73 eV, or 17% of r²SCAN+rVV10's value. RPBE, without dispersion, has the same sign as r²SCAN+rVV10.", "zero_point_term_to_add_eV": {"r²SCAN+rVV10": 0.03}}], "states": {"about": "All of these are r²SCAN+rVV10's, unless a key names another method. An atom's number is its place in the cell, and a bonded neighbour is any atom within about 1.3 times the sum of the covalent radii, which at a saddle can be a mere contact. Energies count from the surface before the step, with any arriving gas far away. Stiff vibrations are the harmonic ones above 1300 cm⁻¹, of the atoms around the reacting bonds alone. A slab's gap and edges are those of the whole thin slab at its k-points, surface states and underside included, so they aren't the material's own. Those points omit Γ, so they can overstate even the slab's gap, and serve only to compare states. Where a molecule has no bound empty level, its LUMO is a state of its box. The dipole is the whole cell's, and is positive where its positive end is on top.", "in_order": [{"state": "the surface before the step", "is": "a minimum", "bonded_neighbours_Å": {"N4": "Al16 1.78, Al18 1.78, Al13 1.78", "Al119": "N10 1.86, N5 1.86, N8 1.86"}, "bader_charges_e": {"N4": -2.45, "Al119": 2.3}, "gap_eV": {"r²SCAN+rVV10": 1.76, "HSE06-D3(BJ)": 2.37}, "band_edges_from_the_vacuum_eV": {"r²SCAN+rVV10": {"highest_filled": -4.38, "lowest_empty": -2.61}, "HSE06-D3(BJ)": {"highest_filled": -4.71, "lowest_empty": -2.34}}, "dipole_e_Å": 0.97}, {"state": "the arriving gas", "is": "a molecule of SiH₂Cl₂", "lengths_Å": {"Si121–Cl122": 2.04}, "stiff_vibrations_per_cm": [2268, 2280], "bonded_neighbours_Å": {"Si121": "H124 1.47, H125 1.47, Cl122 2.04, Cl123 2.04", "Cl122": "Si121 2.04"}, "bader_charges_e": {"Si121": 2.91, "Cl122": -0.78}, "homo_lumo_gap_eV": {"r²SCAN+rVV10": 7.38, "HSE06-D3(BJ)": 8.03}}, {"state": "the adsorbed complex", "is": "a minimum off the path, the lowest that was found with the gas whole, which may lie at another site", "energy_eV": -1.17, "lengths_Å": {"Si121–Cl122": 2.21, "Cl122–Al120": 2.3, "Si121–Al120": 3.15}, "stiff_vibrations_per_cm": [2165, 2307], "bonded_neighbours_Å": {"Al120": "N1 1.87, N9 1.88, N11 1.91, Cl122 2.30", "Si121": "H125 1.47, H124 1.47, Cl123 2.07, Cl122 2.21", "Cl122": "Si121 2.21, Al120 2.30"}, "bader_charges_e": {"Al120": 2.46, "Si121": 2.76, "Cl122": -0.83, "sum over the atoms from the gas": -0.15}, "gap_eV": {"r²SCAN+rVV10": 1.77, "HSE06-D3(BJ)": 2.43}, "dipole_e_Å": 0.78, "other_bonds_since_the_reactants": "Al120–Cl122 formed"}, {"state": "the path's start", "is": "no minimum, but the point from which DFT's free relaxation began, as the potential's search placed it", "energy_eV": -0.29, "lengths_Å": {"Si121–N4": 4.47, "Cl122–Al119": 3.68, "Si121–Cl122": 2.05}}, {"state": "the path's end", "is": "a minimum", "energy_eV": -4.37, "lengths_Å": {"Si121–N4": 1.71, "Cl122–Al119": 2.12, "Si121–Cl122": 4.12}, "stiff_vibrations_per_cm": [2192, 2301], "bonded_neighbours_Å": {"N4": "Si121 1.71, Al13 1.91, Al16 1.92, Al18 1.96", "Al119": "N10 1.92, N5 1.98, N8 1.98, Cl122 2.12", "Si121": "H124 1.47, H125 1.48, N4 1.71, Cl123 2.24", "Cl122": "Al119 2.12"}, "bader_charges_e": {"N4": -2.48, "Al119": 2.48, "Si121": 2.9, "Cl122": -0.85, "sum over the atoms from the gas": -0.14}, "gap_eV": {"r²SCAN+rVV10": 1.77, "HSE06-D3(BJ)": 2.47}, "dipole_e_Å": 0.4, "other_bonds_since_the_reactants": "Al120–Cl123 formed"}]}, "structures": {"about": "Positions in Å of the reacting groups and the atoms that hold them, with the vacuum along +z. The slab is periodic in its plane, so two bonded atoms may be printed a cell apart. The minima and saddles are r²SCAN+rVV10's.", "the path's start": "N4 4.48 1.55 16.27; N5 1.86 3.20 16.44; N8 4.36 4.65 16.44; N10 1.86 6.09 16.45; Al13 3.64 0.09 15.68; Al16 6.16 1.55 15.68; Al18 3.64 3.00 15.68; Al119 2.70 4.64 17.27; Al120 2.69 -1.56 17.25; Si121 4.30 1.57 20.74; Cl122 3.35 3.39 20.67; Cl123 4.39 0.96 22.68; H124 3.50 0.60 19.98; H125 5.67 1.74 20.24", "the path's end": "N4 4.46 1.52 16.41; N5 1.86 3.21 16.45; N8 4.35 4.64 16.46; N10 1.86 6.10 16.40; Al13 3.59 0.02 15.60; Al16 6.22 1.54 15.66; Al18 3.57 3.11 15.69; Al119 2.65 4.71 17.47; Al120 2.73 -1.50 17.33; Si121 4.45 1.48 18.12; Cl122 2.58 4.85 19.58; Cl123 3.48 -0.24 19.18; H124 3.70 2.55 18.78; H125 5.80 1.29 18.72"}, "run_times": ["relaxations with the learned potential PET-MAD and D3(BJ) (120 atoms): 26 s on 8 vCPUs (Intel Xeon).", "search for the step's paths with the learned potential PET-MAD and D3(BJ) (125 atoms): 3,021 s on 16 vCPUs (AMD EPYC).", "r²SCAN+rVV10 relaxation in our DFT code, with the learned potential PET-MAD choosing the steps, 4 runs (120 to 125 atoms): 36 to 176 s each on 16 vCPUs (AMD EPYC).", "r²SCAN+rVV10 single point in our DFT code, with a search for lower electronic states, 6 runs (120 to 125 atoms): 65 to 184 s each on 16 vCPUs (AMD EPYC, Intel Xeon).", "r²SCAN+rVV10 relaxation of a molecule in our DFT code, with the learned potential PET-MAD choosing the steps (5 atoms): 17 s on 8 vCPUs (AMD EPYC).", "r²SCAN+rVV10 single point of a molecule in our DFT code, with a search for lower electronic states (5 atoms): 21 s on 8 vCPUs (AMD EPYC).", "r²SCAN+rVV10 search for saddles and their ends in our DFT code, with the learned potential PET-MAD choosing the steps (125 atoms): 232 s on 16 vCPUs (AMD EPYC).", "rev-vdW-DF2 single point of a molecule in our DFT code, with a search for lower electronic states (5 atoms): 11 s on 8 vCPUs (AMD EPYC).", "RPBE single point of a molecule in our DFT code, with a search for lower electronic states (5 atoms): 7 s on 8 vCPUs (AMD EPYC).", "HSE06-D3(BJ) single point of a molecule in our DFT code, with a search for lower electronic states (5 atoms): 16 s on 8 vCPUs (AMD EPYC).", "ωB97M-V single point of a molecule in our DFT code, with a search for lower electronic states (5 atoms): 42 s on 8 vCPUs (AMD EPYC).", "rev-vdW-DF2 single point in our DFT code, with a search for lower electronic states (120 atoms): 58 s on 16 vCPUs (AMD EPYC).", "RPBE single point in our DFT code, with a search for lower electronic states (120 atoms): 73 s on 16 vCPUs (Intel Xeon).", "HSE06-D3(BJ) single point in our DFT code, with a search for lower electronic states (120 atoms): 27 s on one H100.", "ωB97M-V single point in our DFT code, with a search for lower electronic states (120 atoms): 43 s on one H100.", "rev-vdW-DF2 single points on 2 structures in our DFT code, with a search for lower electronic states (125 atoms): 248 s on 16 vCPUs (Intel Xeon).", "RPBE single points on 2 structures in our DFT code, with a search for lower electronic states (125 atoms): 223 s on 16 vCPUs (Intel Xeon).", "HSE06-D3(BJ) single points on 2 structures in our DFT code, with a search for lower electronic states (125 atoms): 35 s on one H100.", "ωB97M-V single points on 2 structures in our DFT code, with a search for lower electronic states (125 atoms): 80 s on one H100.", "r²SCAN+rVV10 force constants by finite differences in our DFT code, 3 runs (120 to 125 atoms): 631 to 1,004 s each on 16 vCPUs (Intel Xeon, Intel Xeon 6975P-C).", "r²SCAN+rVV10 force constants by finite differences in our DFT code (5 atoms): 58 s on 8 vCPUs (AMD EPYC)."]}